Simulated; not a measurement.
{"formula": "NaCaMnCl5", "space_group": "C2/c", "property": "altermagnetism and spin splitting", "method": {"name": "r²SCAN+U+rVV10 (U = 1.7 eV on Mn)", "program": "dft", "known_error": "Its classing of a given order agreed with a second analysis for all 137 antiferromagnets in our tests, so it is as sure as the calculated order and structure."}, "notes": ["These values belong to the calculated collinear order, which may well not be the real one, and another order would have others.", "The remaining notes are on the crystal's structure and ground state.", "In our tests on five chlorides and bromides, the gap in r²SCAN with a U was up to 1.5 eV too narrow.", "r²SCAN+U+rVV10 can choose the wrong magnetic order, or give one to a crystal that really has none."], "caution": "The crystal's structure or ground state is in some doubt; see the notes after the results.", "structure": {"cell": {"a": 8.533, "b": 11.556, "c": 9.504, "beta": 112.45}, "sites": [["Na", "4e", 0, 0.3486, 0.25], ["Ca", "4a", 0, 0, 0], ["Mn", "4e", 0, 0.6812, 0.25], ["Cl", "4e", 0, 0.1063, 0.25], ["Cl", "8f", 0.1508, 0.1981, 0.6453], ["Cl", "8f", 0.1682, 0.4441, 0.947]], "relaxed_in": "r²SCAN+U+rVV10 (U = 1.7 eV on Mn)", "starting_structure": "a calculated one from the Alexandria database"}, "values": {"is_altermagnet": false, "largest_spin_moment_within_a_sphere_μB": 4.33}, "ground_state": {"method": "r²SCAN+U+rVV10", "program": "dft", "energy_above_hull_meV_per_atom": 73, "magnetic_order": "antiferromagnetic", "kind_of_order_is_decided_in_this_method": false}, "notes_on_the_results": {"notes": ["In the calculated order, spins are parallel out to 5.28 Å, and opposed in all of the Mn–Mn pairs at 6.33 Å and in all at 7.18 Å. The real crystal's pattern can be another.", "It isn't an altermagnet, since a translation takes one spin's atoms to the other's, which makes the two spins' bands the same at every k-point. None of the orders that were searched is one.", "The remaining notes are on the crystal's structure and ground state.", "The magnetic order is undecided, since the lowest states are too close to rank with confidence.", "The gap depends on the order: in r²SCAN+U+rVV10 and on the same k-points, another state, with a net moment of 5.0 μB per formula unit, has a gap that is 0.22 eV narrower."]}}